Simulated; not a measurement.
{"formula": "V4NiRh4", "space_group": "I4/mmm", "property": "altermagnetism and spin splitting", "method": {"name": "r²SCAN", "program": "dft", "known_error": "Its classing of a given order agreed with a second analysis for all 137 antiferromagnets in our tests, so it is as sure as the calculated order and structure."}, "notes": ["In the calculated order, spins are opposed in half of the V–V pairs at 2.71 Å and in half at 2.88 Å. The real crystal's pattern can be another.", "The remaining notes are on the crystal's structure and ground state.", "r²SCAN can give a metal moments that are too large, or that the real one lacks, and can choose the wrong order."], "caution": "The crystal's structure or ground state is in some doubt; see the notes after the results.", "values": {"is_altermagnet": false, "largest_spin_moment_within_a_sphere_μB": 0.67}, "structure": {"cell": {"a": 8.128, "c": 3.588}, "sites": [["V", "8i", 0.3227, 0, 0], ["Ni", "2a", 0, 0, 0], ["Rh", "8h", 0.3362, 0.3362, 0]], "relaxed_in": "r²SCAN", "starting_structure": "a calculated one from the Alexandria database"}, "ground_state": {"method": "r²SCAN", "program": "dft", "energy_above_hull_meV_per_atom": 84, "magnetic_order": "antiferromagnetic"}, "notes_on_the_results": {"notes": ["It isn't an altermagnet, since a translation takes one spin's atoms to the other's, which makes the two spins' bands the same at every k-point. None of the orders that were searched is one.", "The remaining notes are on the crystal's structure and ground state.", "In its magnetic order, a distortion strains the crystal by up to 0.3% and shifts atoms by up to 0.01 Å, which is averaged out in the structure that is given."]}}